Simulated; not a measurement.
{"material": "amorphous Sm₀.₆Y₀.₄O₁.₅ on GaN", "family": "amorphous insulators on GaN and silicon carbide", "design": {"channel": "GaN", "host": "Sm", "guest": "Y", "share": 0.4, "nitrogen": 0}, "what": "one periodic stack of amorphous Sm₀.₆Y₀.₄O₁.₅ and GaN(0001), with two interfaces", "formula": "Ga120Sm24Y16H18N120O69", "method": "Quenched from the melt with the learned potential PET-MAD, and partly relaxed in r²SCAN (our DFT code) with the channel's inner planes held. The barriers use this stack's line-up, HSE06 edges for the channel, and dielectric-dependent PBE0 edges for the vibrating glass. The channel is two mirrored halves, whose backs are capped with hydrogen and face each other across a gap.", "check_against_measurements": {"summary": "Barriers for holes were compared with 18 photoemission values from three groups, mostly of simple oxides on GaN. A change of insulator within one group's values was 0.63 eV off, against 1.03 eV for predicting no change, but among the metal oxides alone it was hardly better than predicting no change. Barriers for electrons failed the same check (1.6 eV off, no better than no change), and oxynitrides, the interface's own dipole and the other properties are unchecked.", "properties": {"barrier for holes": {"bar": "missed, with an error in a change of 0.63 eV, where 0.5 was allowed and predicting no change gives 1.03", "least_change_taken_as_resolved": "0.65 eV"}}, "failed": {"barrier for electrons": "an error in a change of 1.63 eV, against a bar of 0.50 and 1.60 for predicting no change"}}, "caveats": ["The learned potential treated Sm as Y. DFT has Sm with its 4f shell in the core, so the edges leave out any 4f levels.", "The hybrid's gaps of these glasses can miss those of real films by about 2 eV either way. Silica's is 9.9 eV against a measured 8.9 (Afanas'ev and Stesmans, 2000), and MgO's barriers on GaN are 2.3 eV for holes and 0.1 for electrons, against a measured 1.2 and 2.8 (Supardan and colleagues, 2019)."], "caution": "Some of these results are doubtful; see the notes after them.", "quench_ps": 13.8, "barriers_ev": {"electrons": 0.795, "holes": 1.208}, "r2scan_gap_at_one_k_point_ev": 2.365, "largest_force_left_ev_angstrom": 0.079, "structure_from_learned_potential": {"lattice_angstrom": [[9.567, 5.524, 0.0], [-9.567, 5.524, 0.0], [0.0, 0.0, 45.713]], "sites_fractional": [["Ga", 0.999, 0.4964, 0.6138], ["Ga", 0.1694, 0.8311, 0.6139], ["Ga", 0.0006, 0.9973, 0.6137], ["Ga", 0.1703, 0.3382, 0.6119], ["Ga", 0.3369, 0.6707, 0.615], ["Ga", 0.3266, 0.1619, 0.6155], ["Ga", 0.507, 0.5002, 0.6147], ["Ga", 0.6653, 0.8331, 0.613], ["Ga", 0.5, 0.0015, 0.6129], ["Ga", 0.668, 0.33, 0.6135], ["Ga", 0.8378, 0.6707, 0.6148], ["Ga", 0.8413, 0.1627, 0.6135], ["N", 0.1676, 0.6633, 0.6001], ["N", 0.3324, 1.0, 0.5995], ["N", 0.1655, 0.1671, 0.5998], ["N", 0.3415, 0.5055, 0.6003], ["N", 0.4998, 0.8346, 0.5994], ["N", 0.4982, 0.3285, 0.601], ["N", 0.6694, 0.6674, 0.6], ["N", 0.8343, 0.9952, 0.599], ["N", 0.6727, 0.1657, 0.6001], ["N", 0.8329, 0.5005, 0.6004], ["N", 0.0039, 0.8328, 0.5997], ["N", 0.0016, 0.3333, 0.5988], ["Ga", 0.167, 0.6662, 0.5573], ["Ga", 0.3329, 0.0002, 0.5571], ["Ga", 0.1667, 0.1664, 0.5571], ["Ga", 0.3352, 0.5016, 0.5574], ["Ga", 0.4996, 0.8332, 0.5569], ["Ga", 0.4992, 0.3324, 0.5577], ["Ga", 0.6671, 0.6666, 0.5573], ["Ga", 0.8336, 0.9994, 0.5567], ["Ga", 0.6677, 0.1665, 0.5572], ["Ga", 0.8334, 0.5004, 0.5574], ["Ga", 0.0004, 0.8331, 0.5571], ["Ga", 1.0, 0.3334, 0.5566], ["N", 0.0, 0.5, 0.543], ["N", 0.1667, 0.8333, 0.543], ["N", 0.0, 0.0, 0.543], ["N", 0.1667, 0.3333, 0.543], ["N", 0.3333, 0.6667, 0.543], ["N", 0.3333, 0.1667, 0.543], ["N", 0.5, 0.5, 0.543], ["N", 0.6667, 0.8333, 0.543], ["N", 0.5, 0.0, 0.543], ["N", 0.6667, 0.3333, 0.543], ["N", 0.8333, 0.6667, 0.543], ["N", 0.8333, 0.1667, 0.543], ["Ga", 0.0, 0.5, 0.5002], ["Ga", 0.1667, 0.8333, 0.5002], ["Ga", 0.0, 0.0, 0.5002], ["Ga", 0.1667, 0.3333, 0.5002], ["Ga", 0.3333, 0.6667, 0.5002], ["Ga", 0.3333, 0.1667, 0.5002], ["Ga", 0.5, 0.5, 0.5002], ["Ga", 0.6667, 0.8333, 0.5002], ["Ga", 0.5, 0.0, 0.5002], ["Ga", 0.6667, 0.3333, 0.5002], ["Ga", 0.8333, 0.6667, 0.5002], ["Ga", 0.8333, 0.1667, 0.5002], ["N", 0.1667, 0.6667, 0.4861], ["N", 0.3333, 1.0, 0.4861], ["N", 0.1667, 0.1667, 0.4861], ["N", 0.3333, 0.5, 0.4861], ["N", 0.5, 0.8333, 0.4861], ["N", 0.5, 0.3333, 0.4861], ["N", 0.6667, 0.6667, 0.4861], ["N", 0.8333, 1.0, 0.4861], ["N", 0.6667, 0.1667, 0.4861], ["N", 0.8333, 0.5, 0.4861], ["N", 0.0, 0.8333, 0.4861], ["N", 1.0, 0.3333, 0.4861], ["Ga", 0.1667, 0.6667, 0.4433], ["Ga", 0.3333, 1.0, 0.4433], ["Ga", 0.1667, 0.1667, 0.4433], ["Ga", 0.3333, 0.5, 0.4433], ["Ga", 0.5, 0.8333, 0.4433], ["Ga", 0.5, 0.3333, 0.4433], ["Ga", 0.6667, 0.6667, 0.4433], ["Ga", 0.8333, 1.0, 0.4433], ["Ga", 0.6667, 0.1667, 0.4433], ["Ga", 0.8333, 0.5, 0.4433], ["Ga", 0.0, 0.8333, 0.4433], ["Ga", 1.0, 0.3333, 0.4433], ["N", 0.0, 0.5, 0.4293], ["N", 0.1667, 0.8333, 0.4293], ["N", 0.0, 0.0, 0.4293], ["N", 0.1667, 0.3333, 0.4293], ["N", 0.3333, 0.6667, 0.4293], ["N", 0.3333, 0.1667, 0.4293], ["N", 0.5, 0.5, 0.4293], ["N", 0.6667, 0.8333, 0.4293], ["N", 0.5, 0.0, 0.4293], ["N", 0.6667, 0.3333, 0.4293], ["N", 0.8333, 0.6667, 0.4293], ["N", 0.8333, 0.1667, 0.4293], ["Ga", 0.0, 0.5, 0.3865], ["Ga", 0.1667, 0.8333, 0.3865], ["Ga", 0.0, 0.0, 0.3865], ["Ga", 0.1667, 0.3333, 0.3865], ["Ga", 0.3333, 0.6667, 0.3865], ["Ga", 0.3333, 0.1667, 0.3865], ["Ga", 0.5, 0.5, 0.3865], ["Ga", 0.6667, 0.8333, 0.3865], ["Ga", 0.5, 0.0, 0.3865], ["Ga", 0.6667, 0.3333, 0.3865], ["Ga", 0.8333, 0.6667, 0.3865], ["Ga", 0.8333, 0.1667, 0.3865], ["N", 0.1667, 0.6667, 0.3725], ["N", 0.3333, 1.0, 0.3725], ["N", 0.1667, 0.1667, 0.3725], ["N", 0.3333, 0.5, 0.3725], ["N", 0.5, 0.8333, 0.3725], ["N", 0.5, 0.3333, 0.3725], ["N", 0.6667, 0.6667, 0.3725], ["N", 0.8333, 1.0, 0.3725], ["N", 0.6667, 0.1667, 0.3725], ["N", 0.8333, 0.5, 0.3725], ["N", 0.0, 0.8333, 0.3725], ["N", 1.0, 0.3333, 0.3725], ["H", 0.3333, 1.0, 0.3502], ["H", 0.1667, 0.1667, 0.3502], ["H", 0.3333, 0.5, 0.3502], ["H", 0.5, 0.8333, 0.3502], ["H", 0.6667, 0.6667, 0.3502], ["H", 0.6667, 0.1667, 0.3502], ["H", 0.8333, 0.5, 0.3502], ["H", 0.0, 0.8333, 0.3502], ["H", 1.0, 0.3333, 0.3502], ["Ga", 0.9898, 0.4926, 0.9992], ["Ga", 0.1735, 0.8356, 0.9992], ["Ga", 0.0049, 0.0023, 0.9969], ["Ga", 0.1648, 0.3397, 0.0007], ["Ga", 0.3365, 0.6704, 0.0007], ["Ga", 0.3299, 0.1716, 0.0003], ["Ga", 0.4987, 0.502, 0.0098], ["Ga", 0.672, 0.8381, 0.9995], ["Ga", 0.5062, 0.005, 0.9992], ["Ga", 0.6649, 0.3383, 0.9988], ["Ga", 0.834, 0.667, 0.9979], ["Ga", 0.84, 0.1659, 0.9986], ["N", 0.1633, 0.663, 0.0131], ["N", 0.338, 0.0062, 0.0135], ["N", 0.1641, 0.1703, 0.0139], ["N", 0.3331, 0.5032, 0.0159], ["N", 0.5044, 0.838, 0.0142], ["N", 0.4987, 0.334, 0.015], ["N", 0.6685, 0.6689, 0.014], ["N", 0.8391, 0.0006, 0.0137], ["N", 0.6725, 0.173, 0.0126], ["N", 0.8297, 0.5021, 0.014], ["N", 0.0023, 0.8343, 0.0123], ["N", 0.9974, 0.3332, 0.015], ["Ga", 0.1653, 0.6658, 0.0561], ["Ga", 0.3341, 0.0003, 0.0563], ["Ga", 0.1654, 0.1664, 0.0564], ["Ga", 0.3309, 0.5002, 0.0585], ["Ga", 0.501, 0.8345, 0.0566], ["Ga", 0.5002, 0.3309, 0.058], ["Ga", 0.67, 0.6697, 0.0576], ["Ga", 0.8352, 0.0011, 0.0562], ["Ga", 0.6682, 0.1676, 0.0558], ["Ga", 0.8331, 0.5004, 0.0564], ["Ga", 0.0006, 0.8341, 0.0556], ["Ga", 0.9988, 0.3331, 0.0569], ["N", 0.0, 0.5, 0.0708], ["N", 0.1667, 0.8333, 0.0708], ["N", 0.0, 0.0, 0.0708], ["N", 0.1667, 0.3333, 0.0708], ["N", 0.3333, 0.6667, 0.0708], ["N", 0.3333, 0.1667, 0.0708], ["N", 0.5, 0.5, 0.0708], ["N", 0.6667, 0.8333, 0.0708], ["N", 0.5, 0.0, 0.0708], ["N", 0.6667, 0.3333, 0.0708], ["N", 0.8333, 0.6667, 0.0708], ["N", 0.8333, 0.1667, 0.0708], ["Ga", 0.0, 0.5, 0.1136], ["Ga", 0.1667, 0.8333, 0.1136], ["Ga", 0.0, 0.0, 0.1136], ["Ga", 0.1667, 0.3333, 0.1136], ["Ga", 0.3333, 0.6667, 0.1136], ["Ga", 0.3333, 0.1667, 0.1136], ["Ga", 0.5, 0.5, 0.1136], ["Ga", 0.6667, 0.8333, 0.1136], ["Ga", 0.5, 0.0, 0.1136], ["Ga", 0.6667, 0.3333, 0.1136], ["Ga", 0.8333, 0.6667, 0.1136], ["Ga", 0.8333, 0.1667, 0.1136], ["N", 0.1667, 0.6667, 0.1276], ["N", 0.3333, 1.0, 0.1276], ["N", 0.1667, 0.1667, 0.1276], ["N", 0.3333, 0.5, 0.1276], ["N", 0.5, 0.8333, 0.1276], ["N", 0.5, 0.3333, 0.1276], ["N", 0.6667, 0.6667, 0.1276], ["N", 0.8333, 1.0, 0.1276], ["N", 0.6667, 0.1667, 0.1276], ["N", 0.8333, 0.5, 0.1276], ["N", 0.0, 0.8333, 0.1276], ["N", 1.0, 0.3333, 0.1276], ["Ga", 0.1667, 0.6667, 0.1704], ["Ga", 0.3333, 1.0, 0.1704], ["Ga", 0.1667, 0.1667, 0.1704], ["Ga", 0.3333, 0.5, 0.1704], ["Ga", 0.5, 0.8333, 0.1704], ["Ga", 0.5, 0.3333, 0.1704], ["Ga", 0.6667, 0.6667, 0.1704], ["Ga", 0.8333, 1.0, 0.1704], ["Ga", 0.6667, 0.1667, 0.1704], ["Ga", 0.8333, 0.5, 0.1704], ["Ga", 0.0, 0.8333, 0.1704], ["Ga", 1.0, 0.3333, 0.1704], ["N", 0.0, 0.5, 0.1844], ["N", 0.1667, 0.8333, 0.1844], ["N", 0.0, 0.0, 0.1844], ["N", 0.1667, 0.3333, 0.1844], ["N", 0.3333, 0.6667, 0.1844], ["N", 0.3333, 0.1667, 0.1844], ["N", 0.5, 0.5, 0.1844], ["N", 0.6667, 0.8333, 0.1844], ["N", 0.5, 0.0, 0.1844], ["N", 0.6667, 0.3333, 0.1844], ["N", 0.8333, 0.6667, 0.1844], ["N", 0.8333, 0.1667, 0.1844], ["Ga", 0.0, 0.5, 0.2273], ["Ga", 0.1667, 0.8333, 0.2273], ["Ga", 0.0, 0.0, 0.2273], ["Ga", 0.1667, 0.3333, 0.2273], ["Ga", 0.3333, 0.6667, 0.2273], ["Ga", 0.3333, 0.1667, 0.2273], ["Ga", 0.5, 0.5, 0.2273], ["Ga", 0.6667, 0.8333, 0.2273], ["Ga", 0.5, 0.0, 0.2273], ["Ga", 0.6667, 0.3333, 0.2273], ["Ga", 0.8333, 0.6667, 0.2273], ["Ga", 0.8333, 0.1667, 0.2273], ["N", 0.1667, 0.6667, 0.2413], ["N", 0.3333, 1.0, 0.2413], ["N", 0.1667, 0.1667, 0.2413], ["N", 0.3333, 0.5, 0.2413], ["N", 0.5, 0.8333, 0.2413], ["N", 0.5, 0.3333, 0.2413], ["N", 0.6667, 0.6667, 0.2413], ["N", 0.8333, 1.0, 0.2413], ["N", 0.6667, 0.1667, 0.2413], ["N", 0.8333, 0.5, 0.2413], ["N", 0.0, 0.8333, 0.2413], ["N", 1.0, 0.3333, 0.2413], ["H", 0.3333, 1.0, 0.2636], ["H", 0.1667, 0.1667, 0.2636], ["H", 0.3333, 0.5, 0.2636], ["H", 0.5, 0.8333, 0.2636], ["H", 0.6667, 0.6667, 0.2636], ["H", 0.6667, 0.1667, 0.2636], ["H", 0.8333, 0.5, 0.2636], ["H", 0.0, 0.8333, 0.2636], ["H", 1.0, 0.3333, 0.2636], ["O", 0.1051, 0.7852, 0.8483], ["Y", 0.8929, 0.6186, 0.7428], ["Y", 0.3756, 0.0606, 0.9364], ["Y", 0.0155, 0.7933, 0.9328], ["Sm", 0.8332, 0.2893, 0.6792], ["Sm", 0.7663, 0.2683, 0.9363], ["O", 0.6886, 0.8404, 0.9598], ["Sm", 0.3276, 0.5215, 0.8133], ["O", 0.3515, 0.674, 0.9613], ["O", 0.0896, 0.7657, 0.7157], ["O", 0.5289, 0.1825, 0.9013], ["Sm", 0.135, 0.6414, 0.6817], ["Y", 0.5189, 0.8318, 0.9344], ["O", 0.0364, 0.1255, 0.8955], ["O", 0.2224, 0.9569, 0.901], ["O", 0.1875, 0.3593, 0.6519], ["O", 0.0457, 0.6459, 0.907], ["O", 0.0386, 0.213, 0.7712], ["O", 0.6407, 0.1179, 0.705], ["O", 0.1731, 0.3811, 0.9621], ["Sm", 0.4202, 0.0997, 0.8107], ["O", 0.3268, 0.1959, 0.9605], ["O", 0.3147, 0.0626, 0.7165], ["O", 0.2596, 0.3255, 0.7113], ["O", 0.6553, 0.8416, 0.6534], ["O", 0.747, 0.8754, 0.774], ["O", 0.2671, 0.5937, 0.7114], ["O", 0.5674, 0.6744, 0.9085], ["O", 0.6762, 0.8037, 0.8316], ["O", 0.493, 0.0087, 0.6529], ["Sm", 0.2107, 0.9132, 0.754], ["O", 0.987, 0.4796, 0.654], ["O", 0.9798, 0.9954, 0.7113], ["Sm", 0.1529, 0.5617, 0.9361], ["O", 0.892, 0.8303, 0.8961], ["O", 0.9657, 0.261, 0.7137], ["Sm", 0.9019, 0.5495, 0.8717], ["O", 0.7457, 0.135, 0.7734], ["O", 0.7449, 0.6605, 0.7154], ["O", 0.3419, 0.7284, 0.9039], ["O", 0.5221, 0.0146, 0.9587], ["O", 0.1405, 0.3346, 0.8306], ["O", 0.1568, 0.4173, 0.9024], ["Sm", 0.5289, 0.8814, 0.682], ["Y", 0.6943, 0.6951, 0.8692], ["Y", 0.1406, 0.1583, 0.8073], ["O", 0.9527, 0.4604, 0.9596], ["O", 0.2598, 0.108, 0.7769], ["Y", 0.808, 0.837, 0.6822], ["O", 0.3222, 0.8841, 0.7885], ["O", 0.1695, 0.8157, 0.6542], ["O", 0.9383, 0.4754, 0.829], ["O", 0.4623, 0.5004, 0.8493], ["O", 0.8181, 0.6614, 0.9576], ["O", 0.3945, 0.4833, 0.7655], ["Sm", 0.0823, 0.9692, 0.8687], ["O", 0.4951, 0.9798, 0.8413], ["O", 0.6599, 0.8563, 0.7156], ["Sm", 0.8499, 0.987, 0.9281], ["O", 0.5567, 0.3365, 0.7143], ["Y", 0.701, 0.5021, 0.6809], ["Sm", 0.6174, 0.5158, 0.9336], ["O", 0.5256, 0.5016, 0.6557], ["Sm", 0.4722, 0.3146, 0.8712], ["Sm", 0.7206, 0.4435, 0.8065], ["Y", 0.4795, 0.1626, 0.681], ["Sm", 0.3639, 0.5536, 0.8856], ["Sm", 0.1308, 0.6803, 0.8094], ["O", 0.0212, 0.764, 0.7792], ["O", 0.6906, 0.0234, 0.9059], ["Sm", 0.9414, 0.3176, 0.7989], ["O", 0.5465, 0.2659, 0.7765], ["O", 0.8801, 0.1594, 0.6529], ["Sm", 0.6654, 0.97, 0.8114], ["O", 0.1546, 0.5162, 0.7842], ["O", 0.6412, 0.3466, 0.9587], ["Y", 0.848, 0.7904, 0.8046], ["O", 0.8521, 0.3312, 0.8903], ["O", 0.8203, 0.1546, 0.836], ["O", 0.9859, 0.9821, 0.8277], ["O", 0.2882, 0.6545, 0.8416], ["Y", 0.6569, 0.1435, 0.8702], ["O", 0.6915, 0.5024, 0.8918], ["O", 0.395, 0.3799, 0.9096], ["Y", 0.0628, 0.186, 0.6806], ["Sm", 0.613, 0.6819, 0.7487], ["Y", 0.1712, 0.4196, 0.7424], ["Sm", 0.3526, 0.5009, 0.6778], ["Y", 0.385, 0.2772, 0.7441], ["O", 0.2989, 0.1364, 0.6559], ["Sm", 0.1419, 0.9496, 0.6835], ["O", 0.0001, 0.9873, 0.6543], ["O", 0.8525, 0.1556, 0.9583], ["O", 0.1979, 0.8474, 0.9593], ["Y", 0.0036, 0.2742, 0.8704], ["O", 0.2903, 0.1453, 0.8421], ["O", 0.599, 0.276, 0.8386], ["Sm", 0.1927, 0.2498, 0.9322], ["O", 0.8456, 0.4551, 0.7097], ["O", 0.8529, 0.4312, 0.7711], ["O", 0.7233, 0.6027, 0.7749], ["O", 0.8387, 0.6856, 0.6552], ["Sm", 0.2979, 0.8312, 0.8701], ["O", 0.6678, 0.3191, 0.6546], ["O", 0.797, 0.6244, 0.8372], ["Sm", 0.6904, 0.265, 0.7434], ["O", 0.3441, 0.6829, 0.6565], ["O", 0.0238, 0.0073, 0.956], ["Y", 0.8514, 0.0564, 0.7421]]}, "structure_after_r2scan": {"lattice_angstrom": [[9.567, 5.524, 0.0], [-9.567, 5.524, 0.0], [0.0, 0.0, 45.713]], "sites_fractional": [["Ga", 0.9967, 0.4958, 0.6124], ["Ga", 0.1692, 0.8294, 0.6134], ["Ga", 0.0006, 0.9974, 0.6129], ["Ga", 0.1701, 0.339, 0.6117], ["Ga", 0.3352, 0.6688, 0.614], ["Ga", 0.3259, 0.1619, 0.6148], ["Ga", 0.5094, 0.4993, 0.6131], ["Ga", 0.6619, 0.8311, 0.6128], ["Ga", 0.4996, 0.0016, 0.6129], ["Ga", 0.6673, 0.3302, 0.6126], ["Ga", 0.8387, 0.6724, 0.614], ["Ga", 0.8416, 0.1607, 0.6127], ["N", 0.1663, 0.662, 0.5994], ["N", 0.3317, 0.9996, 0.5995], ["N", 0.1651, 0.168, 0.5995], ["N", 0.3423, 0.5046, 0.5999], ["N", 0.4981, 0.8346, 0.5991], ["N", 0.4974, 0.3264, 0.6], ["N", 0.6703, 0.6685, 0.5993], ["N", 0.8324, 0.9925, 0.5987], ["N", 0.6732, 0.1655, 0.6], ["N", 0.8313, 0.5012, 0.5997], ["N", 0.0054, 0.8338, 0.5992], ["N", 0.0011, 0.3325, 0.5984], ["Ga", 0.1669, 0.6663, 0.557], ["Ga", 0.3329, 0.0001, 0.5571], ["Ga", 0.1667, 0.1667, 0.557], ["Ga", 0.3351, 0.5014, 0.5571], ["Ga", 0.4996, 0.8334, 0.5568], ["Ga", 0.499, 0.332, 0.5572], ["Ga", 0.6675, 0.6672, 0.557], ["Ga", 0.8332, 0.9988, 0.5566], ["Ga", 0.6678, 0.1664, 0.5571], ["Ga", 0.833, 0.5007, 0.557], ["Ga", 0.0007, 0.8332, 0.5569], ["Ga", 1.0, 0.3332, 0.5564], ["N", 0.0, 0.5, 0.543], ["N", 0.1667, 0.8333, 0.543], ["N", 0.0, 0.0, 0.543], ["N", 0.1667, 0.3333, 0.543], ["N", 0.3333, 0.6667, 0.543], ["N", 0.3333, 0.1667, 0.543], ["N", 0.5, 0.5, 0.543], ["N", 0.6667, 0.8333, 0.543], ["N", 0.5, 0.0, 0.543], ["N", 0.6667, 0.3333, 0.543], ["N", 0.8333, 0.6667, 0.543], ["N", 0.8333, 0.1667, 0.543], ["Ga", 0.0, 0.5, 0.5002], ["Ga", 0.1667, 0.8333, 0.5002], ["Ga", 0.0, 0.0, 0.5002], ["Ga", 0.1667, 0.3333, 0.5002], ["Ga", 0.3333, 0.6667, 0.5002], ["Ga", 0.3333, 0.1667, 0.5002], ["Ga", 0.5, 0.5, 0.5002], ["Ga", 0.6667, 0.8333, 0.5002], ["Ga", 0.5, 0.0, 0.5002], ["Ga", 0.6667, 0.3333, 0.5002], ["Ga", 0.8333, 0.6667, 0.5002], ["Ga", 0.8333, 0.1667, 0.5002], ["N", 0.1667, 0.6667, 0.4861], ["N", 0.3333, 1.0, 0.4861], ["N", 0.1667, 0.1667, 0.4861], ["N", 0.3333, 0.5, 0.4861], ["N", 0.5, 0.8333, 0.4861], ["N", 0.5, 0.3333, 0.4861], ["N", 0.6667, 0.6667, 0.4861], ["N", 0.8333, 1.0, 0.4861], ["N", 0.6667, 0.1667, 0.4861], ["N", 0.8333, 0.5, 0.4861], ["N", 0.0, 0.8333, 0.4861], ["N", 1.0, 0.3333, 0.4861], ["Ga", 0.1667, 0.6667, 0.4433], ["Ga", 0.3333, 1.0, 0.4433], ["Ga", 0.1667, 0.1667, 0.4433], ["Ga", 0.3333, 0.5, 0.4433], ["Ga", 0.5, 0.8333, 0.4433], ["Ga", 0.5, 0.3333, 0.4433], ["Ga", 0.6667, 0.6667, 0.4433], ["Ga", 0.8333, 1.0, 0.4433], ["Ga", 0.6667, 0.1667, 0.4433], ["Ga", 0.8333, 0.5, 0.4433], ["Ga", 0.0, 0.8333, 0.4433], ["Ga", 1.0, 0.3333, 0.4433], ["N", 0.0, 0.5, 0.4293], ["N", 0.1667, 0.8333, 0.4293], ["N", 0.0, 0.0, 0.4293], ["N", 0.1667, 0.3333, 0.4293], ["N", 0.3333, 0.6667, 0.4293], ["N", 0.3333, 0.1667, 0.4293], ["N", 0.5, 0.5, 0.4293], ["N", 0.6667, 0.8333, 0.4293], ["N", 0.5, 0.0, 0.4293], ["N", 0.6667, 0.3333, 0.4293], ["N", 0.8333, 0.6667, 0.4293], ["N", 0.8333, 0.1667, 0.4293], ["Ga", 0.0, 0.5, 0.3865], ["Ga", 0.1667, 0.8333, 0.3865], ["Ga", 0.0, 0.0, 0.3865], ["Ga", 0.1667, 0.3333, 0.3865], ["Ga", 0.3333, 0.6667, 0.3865], ["Ga", 0.3333, 0.1667, 0.3865], ["Ga", 0.5, 0.5, 0.3865], ["Ga", 0.6667, 0.8333, 0.3865], ["Ga", 0.5, 0.0, 0.3865], ["Ga", 0.6667, 0.3333, 0.3865], ["Ga", 0.8333, 0.6667, 0.3865], ["Ga", 0.8333, 0.1667, 0.3865], ["N", 0.1667, 0.6667, 0.3725], ["N", 0.3333, 1.0, 0.3725], ["N", 0.1667, 0.1667, 0.3725], ["N", 0.3333, 0.5, 0.3725], ["N", 0.5, 0.8333, 0.3725], ["N", 0.5, 0.3333, 0.3725], ["N", 0.6667, 0.6667, 0.3725], ["N", 0.8333, 1.0, 0.3725], ["N", 0.6667, 0.1667, 0.3725], ["N", 0.8333, 0.5, 0.3725], ["N", 0.0, 0.8333, 0.3725], ["N", 1.0, 0.3333, 0.3725], ["H", 0.3333, 1.0, 0.3502], ["H", 0.1667, 0.1667, 0.3502], ["H", 0.3333, 0.5, 0.3502], ["H", 0.5, 0.8333, 0.3502], ["H", 0.6667, 0.6667, 0.3502], ["H", 0.6667, 0.1667, 0.3502], ["H", 0.8333, 0.5, 0.3502], ["H", 0.0, 0.8333, 0.3502], ["H", 1.0, 0.3333, 0.3502], ["Ga", 0.9845, 0.4886, 0.0003], ["Ga", 0.1722, 0.8341, 0.9997], ["Ga", 0.0021, 0.0009, 0.9974], ["Ga", 0.1632, 0.339, 0.0018], ["Ga", 0.3351, 0.669, 0.0016], ["Ga", 0.3278, 0.1713, 0.0012], ["Ga", 0.4976, 0.5004, 0.0102], ["Ga", 0.6679, 0.8336, 0.9997], ["Ga", 0.506, 0.006, 0.0001], ["Ga", 0.6631, 0.3405, 0.9989], ["Ga", 0.835, 0.6676, 0.9988], ["Ga", 0.8388, 0.1644, 0.9987], ["N", 0.1609, 0.6608, 0.0133], ["N", 0.3367, 0.0053, 0.0137], ["N", 0.1611, 0.1688, 0.0143], ["N", 0.3327, 0.5025, 0.0163], ["N", 0.5032, 0.838, 0.0144], ["N", 0.4964, 0.3325, 0.0158], ["N", 0.6678, 0.6671, 0.0144], ["N", 0.8353, 0.9971, 0.0137], ["N", 0.6726, 0.1747, 0.0127], ["N", 0.8274, 0.502, 0.0149], ["N", 0.003, 0.835, 0.0128], ["N", 0.995, 0.3307, 0.0156], ["Ga", 0.1648, 0.6655, 0.0562], ["Ga", 0.334, 0.0003, 0.0565], ["Ga", 0.1648, 0.1661, 0.0566], ["Ga", 0.3309, 0.5001, 0.0586], ["Ga", 0.501, 0.8347, 0.0568], ["Ga", 0.5001, 0.3308, 0.0582], ["Ga", 0.67, 0.6696, 0.0576], ["Ga", 0.8347, 0.0006, 0.0561], ["Ga", 0.6685, 0.1682, 0.0557], ["Ga", 0.8326, 0.5004, 0.0568], ["Ga", 0.0007, 0.8343, 0.0558], ["Ga", 0.9984, 0.3326, 0.0572], ["N", 0.0, 0.5, 0.0708], ["N", 0.1667, 0.8333, 0.0708], ["N", 0.0, 0.0, 0.0708], ["N", 0.1667, 0.3333, 0.0708], ["N", 0.3333, 0.6667, 0.0708], ["N", 0.3333, 0.1667, 0.0708], ["N", 0.5, 0.5, 0.0708], ["N", 0.6667, 0.8333, 0.0708], ["N", 0.5, 0.0, 0.0708], ["N", 0.6667, 0.3333, 0.0708], ["N", 0.8333, 0.6667, 0.0708], ["N", 0.8333, 0.1667, 0.0708], ["Ga", 0.0, 0.5, 0.1136], ["Ga", 0.1667, 0.8333, 0.1136], ["Ga", 0.0, 0.0, 0.1136], ["Ga", 0.1667, 0.3333, 0.1136], ["Ga", 0.3333, 0.6667, 0.1136], ["Ga", 0.3333, 0.1667, 0.1136], ["Ga", 0.5, 0.5, 0.1136], ["Ga", 0.6667, 0.8333, 0.1136], ["Ga", 0.5, 0.0, 0.1136], ["Ga", 0.6667, 0.3333, 0.1136], ["Ga", 0.8333, 0.6667, 0.1136], ["Ga", 0.8333, 0.1667, 0.1136], ["N", 0.1667, 0.6667, 0.1276], ["N", 0.3333, 1.0, 0.1276], ["N", 0.1667, 0.1667, 0.1276], ["N", 0.3333, 0.5, 0.1276], ["N", 0.5, 0.8333, 0.1276], ["N", 0.5, 0.3333, 0.1276], ["N", 0.6667, 0.6667, 0.1276], ["N", 0.8333, 1.0, 0.1276], ["N", 0.6667, 0.1667, 0.1276], ["N", 0.8333, 0.5, 0.1276], ["N", 0.0, 0.8333, 0.1276], ["N", 1.0, 0.3333, 0.1276], ["Ga", 0.1667, 0.6667, 0.1704], ["Ga", 0.3333, 1.0, 0.1704], ["Ga", 0.1667, 0.1667, 0.1704], ["Ga", 0.3333, 0.5, 0.1704], ["Ga", 0.5, 0.8333, 0.1704], ["Ga", 0.5, 0.3333, 0.1704], ["Ga", 0.6667, 0.6667, 0.1704], ["Ga", 0.8333, 1.0, 0.1704], ["Ga", 0.6667, 0.1667, 0.1704], ["Ga", 0.8333, 0.5, 0.1704], ["Ga", 0.0, 0.8333, 0.1704], ["Ga", 1.0, 0.3333, 0.1704], ["N", 0.0, 0.5, 0.1844], ["N", 0.1667, 0.8333, 0.1844], ["N", 0.0, 0.0, 0.1844], ["N", 0.1667, 0.3333, 0.1844], ["N", 0.3333, 0.6667, 0.1844], ["N", 0.3333, 0.1667, 0.1844], ["N", 0.5, 0.5, 0.1844], ["N", 0.6667, 0.8333, 0.1844], ["N", 0.5, 0.0, 0.1844], ["N", 0.6667, 0.3333, 0.1844], ["N", 0.8333, 0.6667, 0.1844], ["N", 0.8333, 0.1667, 0.1844], ["Ga", 0.0, 0.5, 0.2273], ["Ga", 0.1667, 0.8333, 0.2273], ["Ga", 0.0, 0.0, 0.2273], ["Ga", 0.1667, 0.3333, 0.2273], ["Ga", 0.3333, 0.6667, 0.2273], ["Ga", 0.3333, 0.1667, 0.2273], ["Ga", 0.5, 0.5, 0.2273], ["Ga", 0.6667, 0.8333, 0.2273], ["Ga", 0.5, 0.0, 0.2273], ["Ga", 0.6667, 0.3333, 0.2273], ["Ga", 0.8333, 0.6667, 0.2273], ["Ga", 0.8333, 0.1667, 0.2273], ["N", 0.1667, 0.6667, 0.2413], ["N", 0.3333, 1.0, 0.2413], ["N", 0.1667, 0.1667, 0.2413], ["N", 0.3333, 0.5, 0.2413], ["N", 0.5, 0.8333, 0.2413], ["N", 0.5, 0.3333, 0.2413], ["N", 0.6667, 0.6667, 0.2413], ["N", 0.8333, 1.0, 0.2413], ["N", 0.6667, 0.1667, 0.2413], ["N", 0.8333, 0.5, 0.2413], ["N", 0.0, 0.8333, 0.2413], ["N", 1.0, 0.3333, 0.2413], ["H", 0.3333, 1.0, 0.2636], ["H", 0.1667, 0.1667, 0.2636], ["H", 0.3333, 0.5, 0.2636], ["H", 0.5, 0.8333, 0.2636], ["H", 0.6667, 0.6667, 0.2636], ["H", 0.6667, 0.1667, 0.2636], ["H", 0.8333, 0.5, 0.2636], ["H", 0.0, 0.8333, 0.2636], ["H", 1.0, 0.3333, 0.2636], ["O", 0.0962, 0.7852, 0.8492], ["Y", 0.9017, 0.6311, 0.7422], ["Y", 0.3684, 0.0594, 0.9383], ["Y", 0.0174, 0.8041, 0.9335], ["Sm", 0.828, 0.2807, 0.6778], ["Sm", 0.7442, 0.2514, 0.937], ["O", 0.6681, 0.8134, 0.9601], ["Sm", 0.35, 0.5427, 0.8125], ["O", 0.3499, 0.671, 0.9625], ["O", 0.1017, 0.7636, 0.7162], ["O", 0.5206, 0.1708, 0.9028], ["Sm", 0.134, 0.6296, 0.6815], ["Y", 0.5079, 0.8312, 0.9352], ["O", 0.0145, 0.1196, 0.8941], ["O", 0.2102, 0.973, 0.9034], ["O", 0.1858, 0.3655, 0.6516], ["O", 0.0457, 0.6564, 0.9081], ["O", 0.0511, 0.2181, 0.7693], ["O", 0.6324, 0.1195, 0.7046], ["O", 0.1668, 0.3799, 0.9636], ["Sm", 0.4284, 0.1104, 0.8109], ["O", 0.3185, 0.1921, 0.9618], ["O", 0.3232, 0.0655, 0.7163], ["O", 0.2599, 0.3234, 0.7105], ["O", 0.6415, 0.8305, 0.6531], ["O", 0.7505, 0.8824, 0.7714], ["O", 0.3063, 0.6171, 0.7127], ["O", 0.5662, 0.6924, 0.9059], ["O", 0.6278, 0.7675, 0.8237], ["O", 0.4928, 0.0129, 0.6527], ["Sm", 0.2444, 0.9094, 0.7538], ["O", 0.9757, 0.4771, 0.6522], ["O", 0.9821, 0.9989, 0.7104], ["Sm", 0.142, 0.5596, 0.9383], ["O", 0.8763, 0.8149, 0.8956], ["O", 0.9751, 0.2704, 0.7127], ["Sm", 0.8898, 0.5516, 0.8744], ["O", 0.7546, 0.1431, 0.7713], ["O", 0.7517, 0.6701, 0.7132], ["O", 0.331, 0.73, 0.9061], ["O", 0.5227, 0.0192, 0.9595], ["O", 0.143, 0.3377, 0.8307], ["O", 0.1392, 0.4104, 0.9029], ["Sm", 0.5124, 0.8731, 0.6838], ["Y", 0.6738, 0.6878, 0.8652], ["Y", 0.1483, 0.1652, 0.8062], ["O", 0.9366, 0.4491, 0.9616], ["O", 0.2638, 0.1014, 0.7765], ["Y", 0.8089, 0.846, 0.6802], ["O", 0.4123, 0.9225, 0.7832], ["O", 0.1703, 0.8085, 0.6536], ["O", 0.9322, 0.4672, 0.8315], ["O", 0.462, 0.4975, 0.85], ["O", 0.827, 0.669, 0.9587], ["O", 0.3906, 0.4718, 0.7648], ["Sm", 0.0641, 0.9663, 0.8674], ["O", 0.4848, 0.9806, 0.8431], ["O", 0.6735, 0.8732, 0.714], ["Sm", 0.8316, 0.9682, 0.9265], ["O", 0.5567, 0.3484, 0.7126], ["Y", 0.7141, 0.5102, 0.6796], ["Sm", 0.6149, 0.5395, 0.9351], ["O", 0.5379, 0.4994, 0.6533], ["Sm", 0.459, 0.3058, 0.8741], ["Sm", 0.7211, 0.4513, 0.8069], ["Y", 0.4801, 0.1714, 0.68], ["Sm", 0.3488, 0.5538, 0.8852], ["Sm", 0.1063, 0.6588, 0.8114], ["O", 0.0359, 0.7759, 0.7789], ["O", 0.6759, 0.0211, 0.9067], ["Sm", 0.9409, 0.3094, 0.7985], ["O", 0.55, 0.2816, 0.776], ["O", 0.8823, 0.1512, 0.6519], ["Sm", 0.6321, 0.9597, 0.8061], ["O", 0.1639, 0.5224, 0.7834], ["O", 0.6303, 0.3513, 0.9596], ["Y", 0.8476, 0.8002, 0.8015], ["O", 0.8419, 0.3279, 0.8907], ["O", 0.806, 0.1478, 0.8355], ["O", 0.9765, 0.9928, 0.8245], ["O", 0.282, 0.658, 0.8428], ["Y", 0.6535, 0.1405, 0.8698], ["O", 0.6752, 0.505, 0.8915], ["O", 0.387, 0.388, 0.9118], ["Y", 0.0702, 0.1892, 0.6799], ["Sm", 0.6084, 0.6853, 0.746], ["Y", 0.1824, 0.4256, 0.7422], ["Sm", 0.3677, 0.5021, 0.677], ["Y", 0.383, 0.2747, 0.7434], ["O", 0.298, 0.1425, 0.6553], ["Sm", 0.1414, 0.9459, 0.6836], ["O", 0.0025, 0.9904, 0.6532], ["O", 0.8452, 0.143, 0.9589], ["O", 0.1971, 0.8442, 0.9599], ["Y", 0.9939, 0.2757, 0.8694], ["O", 0.2817, 0.1405, 0.842], ["O", 0.5997, 0.2807, 0.8401], ["Sm", 0.1753, 0.2403, 0.9327], ["O", 0.8547, 0.4653, 0.7092], ["O", 0.8681, 0.4493, 0.772], ["O", 0.7307, 0.6136, 0.7727], ["O", 0.8464, 0.695, 0.6542], ["Sm", 0.2929, 0.8429, 0.8721], ["O", 0.6653, 0.3216, 0.6535], ["O", 0.8045, 0.6438, 0.8359], ["Sm", 0.6962, 0.2763, 0.7425], ["O", 0.3373, 0.675, 0.6549], ["O", 0.016, 0.0016, 0.9565], ["Y", 0.8595, 0.0615, 0.7406]]}, "definitions": "The barrier for holes is the channel's valence edge less the insulator's, and that for electrons is the insulator's conduction edge less the channel's. By our own rule, the glass's valence edge passes over one filled level for every 20 anions, which in oxides usually puts it 0.2 to 0.7 eV under the highest, and with nitrogen can put it further. Its conduction edge passes over up to as many empty levels that are spread over fewer than ten atoms.", "notes_on_the_results": {"known_limit": "Against 12 measured cases on GaN and SiC, ten of this method's conduction edges were within about 0.8 eV, as often high as low. MgO's was about 3 eV too low, and that of an oxide of Al and Ti 1.5 eV too high. So a change in the barrier for electrons between insulators was no better than predicting none. Where our DFT code holds a lanthanide's 4f shell in the core, it uses pslibrary's PAW files with an added f projector. That projector was set by agreement with VASP, so a repeat in VASP isn't wholly independent. "}, "run_times": ["r²SCAN and HSE06 on the channel's crystal in our DFT code (4 atoms): 11 s on 16 vCPUs (Intel Xeon).", "melt, quench and vibrations of the glass with PET-MAD, 6 runs (100 atoms): 1,349 to 2,291 s each on 4 vCPUs (AMD EPYC).", "r²SCAN relaxation of the glass in our DFT code, 6 runs (100 atoms): 119 to 836 s each on 16 vCPUs (AMD EPYC, Intel Xeon).", "levels of the glass in our DFT code, once with HSE06 and twice with dielectric-dependent PBE0, 6 runs (100 atoms): 245 to 994 s each on 16 vCPUs (AMD EPYC, Intel Xeon).", "melt and quench of the insulator on the channel with PET-MAD, 10 runs (277 atoms): 1,003 to 1,555 s each on 16 vCPUs (AMD EPYC).", "r²SCAN relaxation of the stack in our DFT code, 10 runs (367 atoms): 505 to 1,179 s each on 16 vCPUs (AMD EPYC, Intel Xeon)."]}